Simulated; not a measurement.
{"formula": "Ca2AgAu2", "space_group": "Immm", "property": "Bader charges", "method": {"name": "r²SCAN, with Bader's analysis of the density", "program": "our DFT code", "known_error": "In our tests on over 100 crystals, our DFT code's and VASP's mean charges of an element differed by 0.01 e in the median, and by about 0.3 e at most, in perchlorates, where our DFT code's match a calculation with all the electrons."}, "notes": ["A Bader charge is not an oxidation state: in a salt it's usually smaller, and in an alloy it also counts how the atoms share the space.", "Our own script averages the atoms' charges, and gives any maximum of the density on a bond between two like atoms of a non-metal or metalloid to those atoms.", "Electrons between the atoms, as in an electride, count as an atom's unless the density has a maximum there.", "The values leave out spin–orbit coupling."], "values": {"mean_charges_e": {"Ca": 1.41, "Ag": -0.44, "Au": -1.19}, "mean_basin_volumes_Å3": {"Ca": 14.3, "Ag": 25.9, "Au": 31.4}}, "structure": {"cell": {"a": 4.258, "b": 6.577, "c": 8.382}, "sites": [["Ca", "4i", 0, 0, 0.2883], ["Ag", "2b", 0, 0.5, 0.5], ["Au", "4g", 0, 0.2871, 0]], "relaxed_in": "r²SCAN", "starting_structure": "a calculated one from the Open Quantum Materials Database"}, "ground_state": {"method": "r²SCAN", "program": "our DFT code", "energy_above_hull_meV_per_atom": 22, "magnetic_order": "none"}, "run_times": {"this_property": ["Our DFT code, r²SCAN single point with Bader charges (5 atoms, 768 k-points): 22 s on 4 vCPUs (AMD EPYC)."]}}